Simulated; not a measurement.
{"formula": "TlMo6O17", "space_group": "P-3m1", "property": "surface energy and work function", "of": {"face": "(0 0 0 1)", "termination": "half a plane of Tl, with O at 0.26 Å beneath it as cut"}, "method": {"name": "r²SCAN on a slab", "program": "dft", "known_error": "In our r²SCAN tests, work functions were 0.2 eV too low on average and up to 0.7 (37 faces of 16 crystals), and five elements' mean surface energies within 21% of measurement; compounds' are untested."}, "notes": ["The surface stress is rough: in our test on one face of a metal, it went from 0.8 to 1.9 N/m with the mesh and the thickness.", "The cut leaves half of one plane on each side, and a face that ends in a whole plane can have very different values.", "The cut breaks 22.6 Tl–O (2.98 to 3.21 Å) bonds per nm², for the two new faces together.", "The slab's atoms weren't shaken in DFT, so any distortion that orders the orbitals at the face may have been missed. In our tests with a U on six faces whose ions have a choice of orbitals, shaking lowered two surface energies, by 12 and 23%.", "The slab is bare and stoichiometric. A learned potential (PET-OMat) chose its cut and starting positions, from which r²SCAN relaxed it, with its middle held. A reconstruction may have been missed, and no other thickness was tried.", "The values leave out spin–orbit coupling."], "caution": "Some of these results are doubtful; see the notes after them.", "structure": {"cell": {"a": 5.543, "c": 14.039}, "sites": [["Tl", "1a", 0, 0, 0], ["Mo", "2c", 0, 0, 0.2866], ["Mo", "2d", "1/3", "2/3", 0.1414], ["Mo", "2d", "1/3", "2/3", 0.569], ["O", "2d", "1/3", "2/3", 0.0184], ["O", "3f", 0.5, 0, 0.5], ["O", "6i", 0.1587, 0.8413, 0.1827], ["O", "6i", 0.1637, 0.8363, 0.6535]], "relaxed_in": "r²SCAN", "starting_structure": "a calculated one from the Materials Project", "slab": {"atoms": 48, "thickness_A": 14.0, "surface_cell": {"a": 5.54, "b": 9.6, "gamma": 90.0}}}, "values": {"surface_energy_J_per_m2": 0.21, "work_function_eV": 4.72, "tensile_surface_stress_averaged_over_directions_N_per_m": 0.1, "outer_atoms_move_out_from_slab_middle_A": {"Tl": -0.23}}, "ground_state": {"method": "r²SCAN", "program": "dft", "energy_above_hull_meV_per_atom": 0, "magnetic_order": "none"}, "notes_on_the_results": {"notes": ["The atoms of so soft a crystal can stay where the learned potential left them, with forces under the limit, so the outer atoms' moves are unsure.", "In r²SCAN+U (U = 2.7 eV on Mo) the crystal is a metal. Here it's relaxed and cut without the U, which our slabs keep only for closed shells, or for magnets with a clear gap. The slab's d or f electrons may still have settled in other orbitals than the crystal's, which isn't checked directly.", "The remaining notes are on the crystal's structure and ground state.", "The ground state's Fermi level lies about 0.9 eV above a gap of about 1.5 eV, with 3 electrons between them for every 24 atoms."]}, "run_times": {"this_property": ["The learned potential PET-OMat, first guess at the structure, which DFT may not use (24 atoms): 24 s on 4 vCPUs (Intel Xeon).", "The learned potential PET-OMat, screening and relaxations of candidate slabs, 4 runs: from 2.5 min (at most 112 atoms, 1 face) to 8.8 min (at most 112 atoms, 10 faces) on 16 vCPUs, summing to 21 min.", "r²SCAN relaxation in a fixed cell (48 atoms, 28 k-points, cell with vacuum, 6 steps): 28 s on 16 vCPUs (Intel Xeon 6975P-C).", "r²SCAN single point (48 atoms, 60 k-points, cell with vacuum): 1.8 min on 4 vCPUs (AMD EPYC 9R45).", "r²SCAN single point (48 atoms, 300 k-points): 1.9 min on 16 vCPUs (Intel Xeon).", "r²SCAN relaxation in a fixed cell, 3 runs (72 atoms, 21 k-points, cell with vacuum): from 3.9 min (8 steps) to 6.5 min (9 steps) on 16 vCPUs (Intel Xeon), summing to 17 min.", "r²SCAN single point, 5 runs: from 34 s (24 atoms, 680 k-points) to 5.7 min (72 atoms, 40 k-points, cell with vacuum) on 16 vCPUs, summing to 15 min.", "Together these used 15 vCPU-hours.", "These runs were for 4 cuts of its faces together."]}}